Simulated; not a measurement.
{"formula": "SrCa3O4", "space_group": "Pm-3m", "property": "lattice thermal conductivity", "of": {"temperature_K": 300}, "method": {"name": "the phonons' Boltzmann equation with three-phonon, four-phonon and isotope scattering, and wave-like tunnelling between branches, on forces from r²SCAN", "program": "The DFT code, phono3py 4.13 and FourPhonon 1.3, with our own scripts for the force constants", "known_error": "In our test of r²SCAN near 300 K on 44 crystals that are bonded in three dimensions, it lay typically 13% above single crystals' measured values and 50% above polycrystals', and one in ten was off by a factor of 2."}, "notes": ["Sr and Ca are ordered here on sites with like surroundings, over which a real sample may mix them at random. The conductivity is the ordered model's. Scattering by disorder is left out, so the disordered alloy's may be several times lower, above all where it mixes unlike masses.", "The conductivity is a mean over directions, for the perfect lattice as it is at 0 K, whether or not that survives to this temperature.", "The force constants were fitted to the forces in 62 randomly displaced supercells, with Born charges found by perturbation theory with r²SCAN.", "The strongest bonds set the cubic forces' share, which says little of a loosely held atom.", "The carriers' medians are weighted by the heat that each mode carries, and that of the free path needn't be the product of the other two. These medians follow whichever modes still carry the heat, so more scattering can raise them.", "Branches are counted from the lowest at each wavevector.", "The phonons' mesh has 1,331 wavevectors, and a listed mode's share of the heat is that of all its equivalent wavevectors together. The modes nearest Γ also stand for the longer waves that the mesh misses, so their shares, and those of the lowest frequencies, depend on the mesh.", "Tunnelling between branches is in the conductivity, and is left out of the shares of the heat and of the medians.", "The grains' walls are taken to scatter every phonon.", "An element's sites are numbered in the order in which the structure lists them.", "Wavevectors q are in the reciprocal axes of the conventional cell.", "The remaining notes are on the crystal's structure and ground state.", "The gap in r²SCAN is typically 20 to 30% too narrow, by our tests."], "values": {"conductivity_W_per_m_K": 11, "isotopically_pure_conductivity_W_per_m_K": 11, "conductivity_in_100_nm_grains_W_per_m_K": 5.9, "frequency_below_which_heat_is_carried_in_100_nm_grains_cm-1": {"50%": 112, "90%": 270}, "percent_of_heat_by_the_lowest_three_branches_in_100_nm_grains": 67, "lattice_thermal_diffusivity_mm2_per_s": 4.5, "isochoric_heat_capacity_MJ_per_m3_K": 2.43, "heat_carriers": {"median_free_path_nm": 72, "median_speed_km_per_s": 4.0, "median_lifetime_ps": 13, "percent_of_heat_capacity_that_carries_half_the_heat": 0.48}, "frequency_below_which_heat_is_carried_cm-1": {"50%": 68, "90%": 203}, "percent_of_heat_by_frequency_cm-1": {"0 to 50": 34, "50 to 100": 31, "100 to 150": 16, "150 to 200": 8, "200 to 250": 3, "250 to 300": 4, "over 300": 3}, "percent_of_heat_by_branch": {"1": 39, "2": 26, "3": 17, "4": 1, "5": 2, "6": 2, "7 to 24": 12}, "modes_that_carry_the_most_heat": [{"branch": 1, "at": "q = (1/11, 0, 0)", "equivalent_wavevectors": 6, "frequency_cm-1": 26, "speed_km_per_s": 4.2, "lifetime_ps": 230, "percent_of_heat": 11.1}, {"branch": 2, "at": "q = (1/11, 0, 0)", "equivalent_wavevectors": 6, "frequency_cm-1": 26, "speed_km_per_s": 4.2, "lifetime_ps": 230, "percent_of_heat": 11.1}, {"branch": 1, "at": "q = (1/11, 1/11, 0)", "equivalent_wavevectors": 12, "frequency_cm-1": 37, "speed_km_per_s": 4.2, "lifetime_ps": 100, "percent_of_heat": 8.5}, {"branch": 1, "at": "q = (2/11, 1/11, 0)", "equivalent_wavevectors": 24, "frequency_cm-1": 58, "speed_km_per_s": 4.0, "lifetime_ps": 49, "percent_of_heat": 5.8}, {"branch": 3, "at": "q = (1/11, 1/11, 0)", "equivalent_wavevectors": 12, "frequency_cm-1": 63, "speed_km_per_s": 7.1, "lifetime_ps": 15, "percent_of_heat": 3.6}, {"branch": 3, "at": "q = (1/11, 1/11, 1/11)", "equivalent_wavevectors": 8, "frequency_cm-1": 77, "speed_km_per_s": 7.0, "lifetime_ps": 15, "percent_of_heat": 2.0}, {"branch": 3, "at": "q = (2/11, 1/11, 1/11)", "equivalent_wavevectors": 24, "frequency_cm-1": 107, "speed_km_per_s": 6.5, "lifetime_ps": 6.4, "percent_of_heat": 1.9}, {"branch": 1, "at": "q = (3/11, 1/11, 0)", "equivalent_wavevectors": 24, "frequency_cm-1": 79, "speed_km_per_s": 3.6, "lifetime_ps": 21, "percent_of_heat": 1.8}], "heat_capacity_weighted_anharmonic_linewidth_percent_of_frequency": 3.0, "cubic_forces_at_classical_thermal_displacements_percent_of_harmonic": 14, "four_phonon_percent_of_heat_carrying_phonons_scattering": 9, "tunnelling_percent_of_conductivity": 3}, "structure": {"cell": {"a": 4.901}, "sites": [["Sr", "1a", 0, 0, 0], ["Ca", "3c", 0, 0.5, 0.5], ["O", "1b", 0.5, 0.5, 0.5], ["O", "3d", 0.5, 0, 0]], "relaxed_in": "r²SCAN", "starting_structure": "a calculated one from the Materials Project"}, "ground_state": {"method": "r²SCAN", "program": "dft", "energy_above_hull_meV_per_atom": 45, "magnetic_order": "none"}, "notes_on_the_results": {"notes": ["The conductivity would be 14% higher without four-phonon scattering, and unchanged in the relaxation-time approximation.", "Our own correction for the longest sound waves, which phono3py's mesh samples poorly, gives 15% of the conductivity.", "Tunnelling isn't calculated again for the mean values without four-phonon scattering, with one isotope of each element and in grains, but is held at 0.36 W/(m K).", "By the fitted force constants, the lowest optical mode at Γ is 152 cm⁻¹, with 46% of its kinetic energy on Sr, 33% on Ca and 20% on O (12% on O2); and the lowest mode of the waves that double the cell, at X, is 110 cm⁻¹, moving the atoms mostly across the wavevector, with 69% of its kinetic energy on Sr, 20% on Ca and 11% on O (11% on O2).", "A separate calculation of its harmonic spectrum, by frozen waves, found no imaginary mode at its own wavevectors."]}, "run_times": {"this_property": ["Drawing of randomly displaced supercells: 1 s on 4 vCPUs (Intel Xeon).", "r²SCAN single point, 66 runs: from 5 s (24 atoms, 2×2×2 k-mesh) to 39 s (40 atoms, 12 k-points) on 4 vCPUs, summing to 16 min.", "r²SCAN DFPT permittivity and Born charges with their ground state (8 atoms, 5×5×5 k-mesh, further k-points of its own for the field's response): 8 s on 4 vCPUs (AMD EPYC 9R45).", "phono3py and FourPhonon, phonon Boltzmann transport with three-phonon scattering and randomly sampled four-phonon processes, after a fit of force constants to given forces (8 atoms, 1,331 three-phonon q-points): 76 s on 16 vCPUs (Intel Xeon).", "Together these used 84 vCPU-minutes."]}}